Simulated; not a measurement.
{"formula": "NaLaP2O7", "space_group": "Pnma", "property": "band gap under pressure", "method": {"name": "r²SCAN, from cells of slightly less and more volume with the shape and atoms relaxed, at 0 K", "program": "dft", "known_error": "In our tests of r²SCAN on nine mostly stiff crystals without moments, the gap's dE/d ln V was on average 1.0 eV from the measured one and its dE/dP 7 meV per GPa, though a soft crystal's error per GPa can be many times that."}, "notes": ["The remaining notes are on the crystal's structure and ground state.", "The gap in r²SCAN is typically 20 to 30% too narrow, by our tests."], "caution": "Some of these results are doubtful; see the notes after them.", "values": {"gap_slope_with_pressure_meV_per_GPa": 86.2, "gap_slope_with_log_volume_eV": -5.74, "least_direct_gap_slope_with_log_volume_eV": -5.74, "hydrostatic_bulk_modulus_GPa": 66.6}, "structure": {"cell": {"a": 8.654, "b": 5.324, "c": 12.733}, "sites": [["Na", "4c", 0.1203, 0.25, 0.0792], ["La", "4c", 0.1803, 0.25, 0.764], ["P", "4c", 0.0176, 0.25, 0.3194], ["P", "4c", 0.2681, 0.25, 0.4673], ["O", "4c", 0.0866, 0.25, 0.4362], ["O", "4c", 0.2697, 0.25, 0.5856], ["O", "4c", 0.3439, 0.25, 0.1746], ["O", "8d", 0.0735, 0.0094, 0.2659], ["O", "8d", 0.1583, 0.5148, 0.9216]], "relaxed_in": "r²SCAN", "starting_structure": "a calculated one from the Materials Project"}, "ground_state": {"method": "r²SCAN", "program": "dft", "energy_above_hull_meV_per_atom": 0, "band_gap_eV": 5.4, "magnetic_order": "none"}, "notes_on_the_results": {"notes": ["With 2% less and more volume (steps of 0.02 in ln V), and the shape and atoms relaxed, the pressure changes by +1.38 and −1.28 GPa, which is a bulk modulus of 66.6 GPa. Each 1% of volume changes a by 0.47%, b by 0.19% and c by 0.33%.", "The r²SCAN gap changes by +112 meV when squeezed and by −118 meV when stretched, so dE/d ln V is −5.74 eV and dE/dP is 86.2 meV per GPa.", "The gap stays direct, so the least direct gap has nearly the same slope.", "Its elastic constants didn't settle whether the structure is mechanically stable, and these results are for it with its symmetry kept."]}, "run_times": {"this_property": ["r²SCAN relaxation in a fixed cell, 8 runs (44 atoms, 60 k-points): from 26 s (5 steps) to 56 s (7 steps) on 16 vCPUs, summing to 6.0 min.", "r²SCAN single point with band energies, 3 runs (44 atoms, 24 k-points, bands at 27 k-points): 12 to 22 s each on 16 vCPUs (AMD EPYC), summing to 53 s.", "Together these used 1.8 vCPU-hours."]}}